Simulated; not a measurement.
{"formula": "LaFeAl", "space_group": "C2/m", "property": "magnetic moments under pressure", "method": {"name": "r²SCAN, from cells of slightly less and more volume with the shape and atoms relaxed, at 0 K", "program": "dft", "known_error": "In our tests of r²SCAN on three strongly magnetic metals, the net moment's fall with pressure was within 12% of the measured one in two of them, but three times too small in YFe₂, and in 29 crystals whose d ln m/d ln V was 1 or more, another meta-GGA found no magnetic order in half, and typically differed by a factor of two in the rest."}, "notes": ["The remaining notes are on the crystal's structure and ground state.", "r²SCAN puts the magnetic metals Cr, Fe and Co too low in energy beside many of their compounds, so one that has been made can seem unstable, most of all where that element is among its competing phases.", "r²SCAN can give a metal moments that are too large, or that the real one lacks, and can choose the wrong order."], "caution": "The crystal's structure or ground state is in some doubt; see the notes after the results.", "values": {"log_moment_slope_with_log_volume": 0.89, "hydrostatic_bulk_modulus_GPa": 53.5}, "structure": {"cell": {"a": 12.564, "b": 4.276, "c": 5.181, "beta": 109.6}, "sites": [["La", "4i", 0.12, 0, 0.3234], ["Fe", "4i", 0.2083, 0, 0.8972], ["Al", "4i", 0.4119, 0, 0.2024]], "relaxed_in": "r²SCAN", "starting_structure": "a calculated one from the Alexandria database"}, "ground_state": {"method": "r²SCAN", "program": "dft", "energy_above_hull_meV_per_atom": 139, "magnetic_order": "antiferromagnetic", "kind_of_order_is_decided_in_this_method": false}, "notes_on_the_results": {"notes": ["With 2% less and more volume (steps of 0.02 in ln V), and the shape and atoms relaxed, in the same magnetic order, the pressure changes by +1.10 and −1.04 GPa, which is a bulk modulus of 53.5 GPa. Each 1% of volume changes a by 0.40%, b by 0.10% and c by 0.48%, and the angles too.", "The integral of the spin density's size, which is 0.98 μB per atom, changes by −1.83% when squeezed and by +1.72% when stretched, so d ln m/d ln V is 0.89.", "The remaining notes are on the crystal's structure and ground state.", "The magnetic order is undecided, since the lowest states are too close to rank with confidence."]}, "run_times": {"this_property": ["r²SCAN relaxation in a fixed cell, 9 runs (12 atoms, 336 k-points, spin-polarised): from 19 s (1 step) to 2.0 min (4 steps) on 16 vCPUs, summing to 7.8 min."]}}